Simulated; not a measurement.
{"formula": "Tl2O", "space_group": "R-3m", "property": "relaxed structure and ground state", "method": {"name": "BEEF-vdW", "program": "VASP 6.6.1", "in_general": "The crystal is relaxed with density functional theory in VASP, a plane-wave PAW code, using BEEF-vdW, a nonlocal van der Waals functional that was trained on molecules, solids and surfaces, with spin. DFT starts from a learned potential's guess (PET-MAD or PET-OMat) where that lies near the starting structure, and from the starting structure too where the guess goes far. A few collinear magnetic orders are tried wherever a moment survives, and the relaxation keeps the starting symmetry unless such an order lowers it. All this is at 0 K, for perfectly ordered crystals, without zero-point energy, spin–orbit coupling or a Hubbard U. VASP gives the energies, forces and stresses, and our own optimiser moves the atoms and the cell, with the stress corrected for the finite cutoff.", "caveats": ["Spin–orbit coupling, which is left out, may narrow or close this gap. In our tests on 202 insulators with thallium, pooled over methods from PBE and r²SCAN to hybrids and G₀W₀, it took 0.15 eV off the gap in the median, and up to 1.0."]}, "structure": {"cell": {"a": 3.68, "c": 40.557}, "sites": [["Tl", "6c", 0, 0, 0.1208], ["Tl", "6c", 0, 0, 0.2874], ["O", "6c", 0, 0, 0.4168]], "relaxed_in": "BEEF-vdW", "starting_structure": "a measured one from the Crystallography Open Database", "before_relaxation": {"space_group": "R-3m", "cell": {"a": 3.516, "c": 37.84}, "sites": [["Tl", "6c", 0, 0, 0.123], ["Tl", "6c", 0, 0, 0.29], ["O", "6c", 0, 0, 0.417]]}}, "values": {"volume_Å3_per_atom": 26.42, "density_g_per_cm3": 8.9, "formation_energy_eV_per_atom": -0.618, "band_gap_eV": 0.73, "least_direct_gap_eV": 0.73, "magnetic_order": "none"}, "measured": ["Measured at an unlisted temperature: a = 3.516 Å and c = 37.840 Å (Sabrowsky, Zeitschrift für anorganische und allgemeine Chemie 381, 266, 1971; COD 1528007). The relaxed volume is 17.4% larger. In the measured cell, the relaxed fractional coordinates put every atom within 0.10 Å of its measured place."], "notes_on_the_results": {"notes": ["Relaxed Tl₂O: space group R-3m, 6 atoms in the primitive cell, 26.42 Å³ per atom, 8.90 g/cm³", "Neighbours: Tl1 has 3 O at 2.61 Å [TlO₃ trigonal pyramid]. Tl2 has 3 O at 2.61 Å [TlO₃ trigonal pyramid]. O has 6 Tl at 2.61 Å [OTl₆ octahedron]. The shortest Tl–Tl distance is 3.68 Å.", "The strongest bonds, judged by their lengths, form layers, and the shortest contact between those is Tl–Tl at 4.28 Å.", "Formation energy: −0.618 eV per atom, from hcp Tl (space group P6_3/mmc) and O₂ molecules.", "Magnetism: no moments survive from a start with parallel spins.", "Band gap (BEEF-vdW): 0.73 eV, direct, at Γ. Spin–orbit coupling, which is left out, may narrow or close this gap. In our tests on 202 insulators with thallium, pooled over methods from PBE and r²SCAN to hybrids and G₀W₀, it took 0.15 eV off the gap in the median, and up to 1.0."]}, "run_times": {"this_calculation": ["VASP, BEEF-vdW single point (6 atoms, 49 k-points, spin-polarised, light settings): 45 s on 16 vCPUs (AMD EPYC).", "The learned potential PET-OMat, finite-difference Hessian to precondition DFT's relaxation, 2 runs (6 atoms): 13 to 17 s each on 4 vCPUs (AMD EPYC).", "VASP, BEEF-vdW relaxation, 2 runs (6 atoms): 2.9 min (128 k-points, 3 steps) and 3.3 min (100 k-points, 5 steps) on 16 vCPUs (AMD EPYC).", "VASP, BEEF-vdW single point with band energies (6 atoms, 128 k-points, bands at 128 k-points): 2.7 min on 16 vCPUs (AMD EPYC).", "Together these used 2.6 vCPU-hours."]}}